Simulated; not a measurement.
{"formula": "CsI", "space_group": "Pm-3m", "property": "the elastic constants, and the bulk, shear and Young's moduli", "method": {"name": "small strains, starting from the crystal as relaxed in revTPSS", "program": "VASP 6.6.1", "run_in": "revTPSS", "as_run": ["VASP strained the relaxed crystal, in revTPSS."], "in_general": "The cell is strained slightly along each independent direction, its atoms are relaxed, and the elastic constants are read from the stresses, in the ground state's own method and magnetic order. The moduli are Hill's means for a dense polycrystal at 0 K. They say how a perfect crystal gives at first, and nothing of when it yields or breaks. Our DFT code, VASP or ABINIT gives the forces and stresses, and our own scripts fit the constants to them. Outside our DFT code they also relax the atoms, and they correct VASP's stress for its cutoff."}, "notes": ["VASP strained the relaxed crystal, in revTPSS."], "structure": {"cell": {"a": 4.613}, "sites": [["Cs", "1a", 0, 0, 0], ["I", "1b", 0.5, 0.5, 0.5]], "relaxed_in": "revTPSS", "starting_structure": "a measured one from the Crystallography Open Database"}, "values": {"bulk_modulus_in_GPa": 10, "shear_modulus_in_GPa": 7, "Young's_modulus_in_GPa": 17}, "notes_on_the_results": {"notes": ["Elastic constants in GPa (atoms relaxed under strains of about 1%): C₁₁ = 21.9, C₁₂ = 4.4, C₄₄ = 5.8.", "A polycrystal, by Hill's mean: bulk modulus 10.3 GPa, shear modulus 6.9 GPa, Young's modulus 16.8 GPa, Poisson's ratio 0.23."]}, "run_times": {"this_calculation": ["The learned potential PET-OMat, finite-difference Hessian to precondition DFT's relaxation, 2 runs (2 atoms): 1 s each on 4 vCPUs (AMD EPYC).", "VASP, revTPSS relaxation in a fixed cell for the elastic constants, 2 runs (2 atoms, 256 k-points, 1 step): 32 to 34 s each on 4 vCPUs (Intel Xeon).", "Together these used 4.5 vCPU-minutes."]}}